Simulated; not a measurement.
{"formula": "BaEr2CuO5", "space_group": "Pnma", "property": "a calculation that gave no result", "of": "the electronic and static permittivities, Born charges and optical vibrations at Γ", "method": {"name": "the dielectric response, starting from the crystal as relaxed in HSE06", "program": "Our DFT code and perhaps", "in_general": "Perturbation theory gives the electronic permittivity and, except in most magnets, the Born charges. Where it can't take the ground state's functional, another stands in. Harmonic vibrations give the ions' part. Against measurements, r²SCAN's electronic permittivity was typically 5% off (HSE06's 2%), at worst 31% high or 66% low, and the top frequency 3%. Across 120 crystals, r²SCAN's static permittivity was typically 4% off below 20, and 21% above. Our DFT code gives the electrons' response and force constants. A repeat uses VASP. Our own scripts take slopes where runs give only forces or Berry phases, impose symmetry and sum rules, find the modes, and apply Gonze and Lee's formulas.", "caveats": ["Our PAW files hold the 4f electrons of Er in the core, as those of a trivalent ion, so its 4f moments and levels are left out unless a method treats that shell by name."]}, "notes": ["Its times may leave out other runs that it had begun."], "structure": {"cell": {"a": 12.05, "b": 5.61, "c": 7.092}, "sites": [["Ba", "4c", 0.0958, 0.25, 0.0693], ["Er", "4c", 0.2123, 0.25, 0.6154], ["Er", "4c", 0.4262, 0.25, 0.8967], ["Cu", "4c", 0.3398, 0.25, 0.2849], ["O", "4c", 0.3997, 0.25, 0.5835], ["O", "8d", 0.0683, -0.0056, 0.6618], ["O", "8d", 0.2279, 0.0034, 0.3569]], "relaxed_in": "HSE06", "starting_structure": "a measured one from the Crystallography Open Database"}, "notes_on_the_results": {"notes": ["It was stopped before it finished."]}, "run_times": {"this_calculation": ["Our DFT code, HSE06 single point (72 atoms, 6 k-points, spin-polarised): 4.1 h on 16 vCPUs (AMD EPYC).", "Our DFT code, HSE06 DFPT permittivity and Born charges with their ground state, unfinished (72 atoms, 6 k-points, spin-polarised): 10 h on 32 vCPUs (Intel Xeon).", "Together these used 385 vCPU-hours."]}}